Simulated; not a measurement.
{"formula": "CsTlSc2S4", "space_group": "P-6m2", "property": "orbital make-up of the electronic states", "method": {"name": "r²SCAN, with Löwdin's projections of the states", "program": "our DFT code", "known_error": "In our tests on 61 crystals, our DFT code and VASP agreed within 0.05 eV on a centre and 1 point on a share nine times in ten, but another choice of orbitals often changes a share by 10 to 60% of itself, and typically moves a centre by 0.1 eV, or by 0.3 for an early metal's d and 0.7 for a metal's p."}, "notes": ["Our DFT code projects the states on free atoms' orbitals, made orthogonal by Löwdin's method, and our own script averages over energy, so counts and shares are approximate.", "A shell's centre is the mean energy of the middle 80% of its filled states, over all its element's atoms, and its marks are the means around their 10% and 90% points. Its count includes its share of the bonds, so a formally empty shell has one too.", "Energies are from the valence-band top, and states are counted down to −17 eV. A shell may have gaps between its marks, so its centre is a mean and needn't be a level. Weight in a distant band can pull a mark far out, and the centre too.", "The shares of the highest filled and the lowest empty state are means over any states that are degenerate with them. Those within 0.3 eV can differ, since a flatter band nearby can outweigh that state.", "The rest of the states lies in shells that aren't named, such as most elements' outer s, or in no orbital, as between the atoms. Most metals' empty p shells aren't projected on, so their neighbours' counts and shares take in part of that weight.", "The empty d shell of Cs isn't projected on, so the other atoms' shares take in part of that weight.", "The d shell of Sc is wide enough to take in part of the neighbours' states, so its weight in the filled states can be too high.", "These states are calculated without spin–orbit coupling, which would split Cs 5p and Tl 6p.", "The remaining notes are on the crystal's structure and ground state.", "The gap in r²SCAN is typically 20 to 30% too narrow, by our tests."], "structure": {"cell": {"a": 3.834, "c": 15.414}, "sites": [["Cs", "1a", 0, 0, 0], ["Tl", "1d", "1/3", "2/3", 0.5], ["Sc", "2i", "2/3", "1/3", 0.2594], ["S", "2g", 0, 0, 0.3498], ["S", "2h", "1/3", "2/3", 0.1687]], "relaxed_in": "r²SCAN", "starting_structure": "a calculated one from the Open Quantum Materials Database"}, "values": {"filled_shells": {"Cs 5p": {"electrons_per_atom": 5.9, "centre_eV": -9.07, "lower_mark_eV": -10.0, "upper_mark_eV": -8.5}, "Tl 6s": {"electrons_per_atom": 1.8, "centre_eV": -4.46, "lower_mark_eV": -6.3, "upper_mark_eV": -1.2}, "Tl 6p": {"electrons_per_atom": 0.9, "centre_eV": null, "lower_mark_eV": null, "upper_mark_eV": -1.8}, "Sc 3d": {"electrons_per_atom": 1.6, "centre_eV": null, "lower_mark_eV": null, "upper_mark_eV": -1.5}, "S 3p": {"electrons_per_atom": 4.9, "centre_eV": -2.31, "lower_mark_eV": -3.8, "upper_mark_eV": -1.1}}, "shares_within_0.3_eV_of_the_valence_band_top_percent": {"S 3p": 79, "Tl 6s": 13, "Sc 3d": 4, "the rest": 5}, "shares_within_0.3_eV_of_the_conduction_band_bottom_percent": {"Sc 3d": 59, "Tl 6p": 16, "S 3p": 6, "the rest": 19}, "shares_of_the_highest_filled_state_percent": {"S 3p": 82, "Tl 6s": 12, "Sc 3d": 1, "the rest": 4}, "shares_of_the_lowest_empty_state_percent": {"Sc 3d": 60, "Tl 6p": 13, "S 3p": 4, "the rest": 23}}, "ground_state": {"method": "r²SCAN", "program": "our DFT code", "energy_above_hull_meV_per_atom": 8, "magnetic_order": "none"}, "notes_on_the_results": {"notes": ["Part of Tl 6p lies far down, among the s bands, which pull its lower mark down to −12.3 eV, and can pull its centre too, which comes out at −5.12 eV, so neither is given as a value.", "Part of Sc 3d lies far down, among the s bands, which pull its lower mark down to −9.3 eV, and can pull its centre too, which comes out at −2.82 eV, so neither is given as a value.", "The highest energy at which Cs 5p holds most of the states is −8.32 eV, and the next band begins 1.75 eV above that."]}, "run_times": {"this_property": ["Our DFT code, r²SCAN single point with density of states (8 atoms, 192 k-points, 1,156-point k-mesh for the density of states): 13 s on 16 vCPUs (Intel Xeon)."]}}